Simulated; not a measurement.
{"formula": "Ca3SiO", "space_group": "Pm-3m", "property": "Seebeck coefficient against doping and temperature", "of": {"carriers": "holes"}, "method": {"name": "Boltzmann equation at a constant relaxation time, on r²SCAN's bands with spin–orbit coupling", "program": "The DFT code and BoltzTraP2 26.3.1", "known_error": "In our tests on 18 doped crystals with gaps under 1 eV in r²SCAN, it missed 76 measured coefficients by 24 μV/K in the median, and nine in ten by under 100."}, "notes": ["BoltzTraP2 interpolated the bands from 102 k-points that symmetry leaves distinct, and misses further points near the edges by about 2 meV.", "Each mass is that of one parabolic band with as many holes and the same conductivity or Seebeck coefficient. Those are of the holes alone, and count the undoped crystal's own among them.", "While one sign of carrier conducts, the coefficient depends on how the relaxation time changes with energy, and not on its length. The second set of values has scattering in proportion to the density of states, which in doped crystals missed measurements by more, nearly always falling short, and sometimes had the wrong sign.", "The highest power factor is sought among the dopings of 10¹⁷ to 10²¹ per cm³ that give the coefficient the carriers' own sign, and leave the Fermi level within 0.5 eV of the gap.", "Doping only moves the Fermi level in the static crystal's bands, which is crude at 10²¹ per cm³. Phonon drag and polarons are left out, and whether the crystal can be so doped or so heated isn't calculated."], "caution": "Some of these results are doubtful; see the notes after them.", "structure": {"cell": {"a": 4.696}, "sites": [["Ca", "3c", 0, 0.5, 0.5], ["Si", "1a", 0, 0, 0], ["O", "1b", 0.5, 0.5, 0.5]], "relaxed_in": "r²SCAN", "starting_structure": "a calculated one from the Open Quantum Materials Database"}, "values": {"net_doping_per_cm3": [1e+18, 1e+19, 1e+20, 1e+21], "seebeck_coefficient_microvolt_per_K": {"300 K": [334, 174, 60, null], "600 K": [77, 229, 115, null], "900 K": [55, 141, 159, 67]}, "seebeck_coefficient_with_scattering_by_density_of_states_microvolt_per_K": {"300 K": [249, 111, 18, null], "600 K": [24, 145, 47, null], "900 K": [19, 69, 74, -14]}, "conductivity_over_relaxation_time_1e18_per_ohm_m_s": {"300 K": [0.22, 2.1, 16, null], "600 K": [0.91, 2.0, 15, null], "900 K": [2.8, 3.2, 14, 75]}, "undoped_seebeck_coefficient_microvolt_per_K": {"300 K": -45, "600 K": 22, "900 K": 44}, "undoped_seebeck_coefficient_with_scattering_by_density_of_states_microvolt_per_K": {"300 K": -82, "600 K": -12, "900 K": 13}, "undoped_conductivity_over_relaxation_time_1e18_per_ohm_m_s": {"300 K": 0.062, "600 K": 0.89, "900 K": 2.8}, "undoped_carriers_of_each_sign_per_cm3": {"300 K": 1.2e+17, "600 K": 2.5e+18, "900 K": 9.8e+18}, "fermi_level_below_the_valence_band_top_eV": {"300 K": [-0.03, 0.04, 0.19, null], "600 K": [-0.07, 0.0, 0.17, null], "900 K": [-0.08, -0.04, 0.14, 0.5]}, "conductivity_mass_in_electron_masses": {"300 K": [0.13, 0.14, 0.18, null], "600 K": [0.15, 0.16, 0.19, null], "900 K": [0.18, 0.18, 0.21, 0.38]}, "seebeck_mass_in_electron_masses": {"300 K": [0.34, 0.36, 0.44, null], "600 K": [0.39, 0.4, 0.46, null], "900 K": [0.44, 0.45, 0.5, 0.77]}, "highest_power_factor_over_relaxation_time_1e10_W_per_m_K2_s": {"300 K": 6.7, "600 K": 20, "900 K": 37}, "doping_at_that_power_factor_per_cm3": {"300 K": 2e+19, "600 K": 1e+20, "900 K": 2e+20}, "seebeck_coefficient_at_that_power_factor_microvolt_per_K": {"300 K": 130, "600 K": 115, "900 K": 118}, "gap_of_these_bands_eV": 0.17}, "ground_state": {"method": "r²SCAN", "program": "dft", "energy_above_hull_meV_per_atom": 0, "magnetic_order": "none"}, "notes_on_the_results": {"notes": ["The undoped crystal's own electrons and holes change the coefficient by 10 μV/K or more up to 10¹⁸ per cm³ at 300 K, up to 10¹⁹ at 600 K and up to 10¹⁹ at 900 K, and the second set's often at heavier doping and lower temperature too. Those values hang on the gap, and on giving electrons and holes the same relaxation time. r²SCAN usually makes a gap too narrow. HSE06 gives these bands a gap of 0.46 eV.", "The bands have a gap of 0.17 eV, against a gap of 0.18 eV without spin–orbit coupling.", "Within 0.3 eV of their top, the valence bands have maxima at Γ (one valley, shared by 2 bands) and at Γ (one valley, 0.03 eV lower).", "The undoped values hang on the gap, and the coefficient above all on the assumption that electrons and holes have the same relaxation time. At 600 K the two sets disagree even in its sign, so the bands alone don't settle it.", "A null Seebeck coefficient at one doping is where the Fermi level would lie over 0.5 eV beyond the gap, which wasn't calculated.", "The remaining notes are on the crystal's structure and ground state.", "In r²SCAN, a gap as narrow as this crystal's is often half the real one, or less."]}, "run_times": {"this_property": ["r²SCAN+SOC single point with band energies, 4 runs (5 atoms, 256 k-points): from 10 s (bands at 28 k-points) to 13 s (bands at 35 k-points) on 4 vCPUs (Intel Xeon), summing to 46 s.", "BoltzTraP2, band interpolation and Boltzmann transport (5 atoms, 8 bands, 102 irreducible k-points): 11 s on 4 vCPUs (AMD EPYC).", "BoltzTraP2, band interpolation and search for valleys (5 atoms, 8 bands, 102 irreducible k-points): 12 s on 4 vCPUs (AMD EPYC).", "Together these used 4.6 vCPU-minutes."]}}